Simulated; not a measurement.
{"formula": "Cu2HgSiSeS3", "space_group": "Cm", "property": "phonon spectrum", "method": {"name": "harmonic phonons by finite displacements in r²SCAN", "program": "The DFT code for the forces and phonopy 4.13 for the dynamical matrices, with our own scripts for the force constants, their interpolation and the sums", "known_error": "In our tests of r²SCAN on insulators without moments, the highest optical frequency at Γ, without any longitudinal shift, was typically 1.3% from the measured one (91 crystals) and the entropy at 298 K 1.2% (62), with nine in ten within about 6 and 4%, but one soft polar mode was 30% too low. Those tests had phonopy's usual interpolation, and not this one, which hasn't been tested against measurement. It's least sure for the softest sound waves, which it can make too stiff or too soft, and so for the displacements, above all in layers, chains or molecules."}, "notes": ["The force constants are from frozen waves at 6 distinct wavevectors, on a superlattice that is at least 11 Å across.", "The LO–TO splitting is from Born charges and ε∞ found by perturbation theory with r²SCAN.", "The optical frequencies at Γ are without the shift of the longitudinal modes.", "The sums over the modes are given whether or not the crystal survives to each temperature, and leave out anharmonicity and thermal expansion.", "An instability between the calculated wavevectors could be missed, as could a weak one to a uniform strain.", "The Debye temperature is that of a Debye spectrum with the same mean frequency, and can lie far from the usual one, which rests on the sound waves.", "Wavevectors q are in the reciprocal axes of the conventional cell. After ≡ comes the shortest equivalent one.", "The values leave out spin–orbit coupling.", "The remaining notes are on the crystal's structure and ground state.", "r²SCAN puts Cu's and Ag's filled d levels too high, so such a compound's gap is typically 0.6 to 1.1 eV too narrow, and can close."], "structure": {"cell": {"a": 7.843, "b": 7.825, "c": 6.487, "beta": 126.53}, "sites": [["Cu", "4b", 0, 0.2352, 0], ["Hg", "2a", 0.4923, 0, 0.488], ["Si", "2a", 0.9786, 0, 0.4771], ["Se", "2a", 0.3418, 0, 0.7573], ["S", "2a", 0.8973, 0, 0.7409], ["S", "4b", 0.3579, 0.2832, 0.2236]], "relaxed_in": "r²SCAN", "starting_structure": "a calculated one from the Open Quantum Materials Database"}, "values": {"has_imaginary_modes": false, "highest_frequency_cm-1": 511, "optical_frequencies_at_gamma_cm-1": [39, 45, 54, 76, 109, 113, 139, 151, 154, 193, 203, 251, 259, 271, 272, 281, 292, 333, 427, 467, 492], "highest_longitudinal_frequency_at_gamma_cm-1": 509, "frequencies_at_zone_boundary_cm-1": {"q = (0, 0, 1/2)": [32, 37, 43, 60, 66, 69, 100, 110, 115, 147, 168, 170, 197, 199, 238, 255, 265, 268, 274, 294, 332, 435, 475, 507], "q = (1/2, 1/2, 1/2)": [35, 42, 52, 67, 70, 81, 95, 100, 118, 145, 157, 170, 192, 204, 226, 261, 271, 278, 284, 288, 327, 436, 480, 499], "q = (1/2, 1/2, 0)": [36, 42, 51, 64, 75, 82, 94, 104, 113, 151, 161, 164, 187, 195, 233, 264, 266, 270, 286, 290, 333, 440, 486, 489], "q = (1, 0, 0) ≡ (0, 1, 0)": [36, 39, 40, 52, 62, 76, 91, 97, 128, 147, 169, 173, 180, 191, 239, 255, 261, 278, 279, 301, 335, 442, 470, 511], "q = (1, 0, 1/2)": [37, 38, 40, 47, 66, 75, 91, 95, 129, 149, 166, 168, 192, 207, 225, 255, 257, 269, 290, 292, 338, 434, 482, 509]}, "dispersion_cm-1": {"(ζ, 0, 0)": {"ζ = 0": [0, 0, 0, 39, 47, 55, 76, 109, 113, 144, 151, 158, 193, 203, 251, 264, 271, 273, 281, 292, 335, 445, 467, 492], "ζ = 1/4*": [24, 27, 42, 44, 59, 73, 76, 107, 109, 147, 156, 159, 193, 200, 246, 259, 270, 273, 283, 290, 335, 446, 470, 492], "ζ = 1/2*": [32, 35, 51, 51, 75, 76, 100, 101, 110, 153, 160, 165, 191, 195, 239, 257, 266, 270, 285, 288, 335, 446, 474, 496], "ζ = 3/4*": [35, 38, 47, 53, 68, 80, 93, 97, 124, 150, 167, 169, 184, 193, 238, 256, 262, 275, 281, 296, 335, 444, 473, 505], "ζ = 1": [36, 39, 40, 52, 62, 76, 91, 97, 128, 147, 169, 173, 180, 191, 239, 255, 261, 278, 279, 301, 335, 442, 470, 511]}, "(0, ζ, 0)": {"ζ = 0": [0, 0, 0, 43, 45, 54, 77, 109, 113, 139, 154, 164, 195, 203, 255, 259, 272, 273, 281, 292, 333, 427, 492, 496], "ζ = 1/4*": [21, 27, 40, 45, 52, 62, 77, 105, 113, 141, 157, 164, 192, 201, 242, 261, 270, 277, 285, 293, 332, 428, 490, 496], "ζ = 1/2*": [34, 37, 45, 49, 71, 79, 88, 93, 114, 145, 165, 166, 186, 196, 232, 258, 268, 280, 286, 296, 333, 433, 485, 499], "ζ = 3/4*": [38, 39, 42, 55, 64, 80, 89, 97, 123, 147, 167, 172, 181, 192, 233, 256, 264, 278, 283, 299, 334, 439, 475, 506], "ζ = 1": [36, 39, 40, 52, 62, 76, 91, 97, 128, 147, 169, 173, 180, 191, 239, 255, 261, 278, 279, 301, 335, 442, 470, 511]}, "(0, 0, ζ)": {"ζ = 0": [0, 0, 0, 39, 45, 57, 76, 109, 113, 142, 151, 157, 193, 203, 251, 261, 271, 272, 284, 292, 333, 428, 467, 505], "ζ = 1/8*": [17, 18, 30, 41, 47, 61, 75, 108, 112, 144, 154, 158, 193, 203, 249, 260, 271, 271, 283, 292, 333, 429, 468, 505], "ζ = 1/4*": [27, 30, 41, 49, 54, 73, 82, 106, 111, 146, 160, 163, 194, 201, 244, 258, 269, 270, 279, 293, 332, 432, 471, 506], "ζ = 3/8*": [31, 35, 42, 57, 62, 70, 99, 108, 110, 147, 166, 167, 196, 200, 240, 256, 266, 269, 275, 293, 332, 434, 474, 507], "ζ = 1/2": [32, 37, 43, 60, 66, 69, 100, 110, 115, 147, 168, 170, 197, 199, 238, 255, 265, 268, 274, 294, 332, 435, 475, 507]}}, "density_of_states": {"bin_width_cm-1": 40, "percent_of_modes": [7, 17, 12, 7, 14, 6, 13, 8, 4, 0, 3, 3, 6]}, "mean_frequency_cm-1": 202, "mean_frequency_by_element_cm-1": {"Cu": 111, "Hg": 58, "Si": 367, "Se": 162, "S": 270}, "debye_temperature_of_the_mean_frequency_K": 388, "widest_gap_cm-1": 88, "branch_groups": [{"branches": 9, "range_cm-1": [0, 129], "kinetic_energy_percent": {"Cu": 51, "Hg": 30}}, {"branches": 3, "range_cm-1": [139, 173], "kinetic_energy_percent": {"Se": 50, "Cu": 24, "S": 13}}, {"branches": 2, "range_cm-1": [180, 207], "kinetic_energy_percent": {"S": 44, "Se": 23, "Si": 17, "Cu": 14}}, {"branches": 6, "range_cm-1": [225, 301], "kinetic_energy_percent": {"S": 86}}, {"branches": 1, "range_cm-1": [327, 339], "kinetic_energy_percent": {"S": 70, "Si": 18, "Se": 11}}, {"branches": 1, "range_cm-1": [427, 447], "kinetic_energy_percent": {"Si": 62, "S": 34}}, {"branches": 2, "range_cm-1": [467, 511], "kinetic_energy_percent": {"Si": 62, "S": 38}}], "zero_point_energy_meV_per_atom": 37.6, "vibrational_free_energy_meV_per_atom": {"50 K": 37, "100 K": 32, "200 K": 12, "298 K": -18, "600 K": -152, "1000 K": -387}, "vibrational_entropy_J_per_K_mol_atoms": {"50 K": 5.4, "100 K": 12.9, "200 K": 25.0, "298 K": 33.5, "600 K": 50.0, "1000 K": 62.5}, "isochoric_heat_capacity_J_per_K_mol_atoms": {"50 K": 7.8, "100 K": 14.1, "200 K": 20.3, "298 K": 22.5, "600 K": 24.3, "1000 K": 24.7}, "isochoric_specific_heat_at_298_K_J_per_g_K": 0.339, "mean_on_site_force_constant_N_per_m": {"Cu": 58, "Hg": 67, "Si": 257, "Se": 148, "S": 156}, "rms_displacement_along_one_axis_at_298_K_Å": {"Cu": 0.131, "Hg": 0.143, "Si": 0.086, "Se": 0.098, "S": 0.098}, "rms_displacement_along_one_axis_at_0_K_Å": {"Cu": 0.054, "Hg": 0.044, "Si": 0.048, "Se": 0.042, "S": 0.05}, "rms_displacement_by_axis_at_298_K_Å": {"Cu": {"a": 0.126, "b": 0.132, "c": 0.13}, "Hg": {"a": 0.128, "b": 0.147, "c": 0.142}, "Si": {"a": 0.086, "b": 0.087, "c": 0.086}, "Se": {"a": 0.094, "b": 0.103, "c": 0.106}, "S": {"a": 0.097, "b": 0.098, "c": 0.094}}}, "ground_state": {"method": "r²SCAN", "program": "dft", "energy_above_hull_meV_per_atom": 30, "magnetic_order": "none"}, "notes_on_the_results": {"notes": ["For the interpolation, each force constant, apart from the dipoles' part, which is summed by Ewald's method, is shared among its pair's periodic images, with weights that fall as the seventh power of their distance, and the shares are then adjusted to meet Born and Huang's conditions of rotational invariance and zero stress. That leaves the modes at the superlattice's own wavevectors as they were calculated.", "The zone's boundary is listed only where a wave doubles the cell. The softest mode there has 86% of its kinetic energy on Hg, and moves the atoms mostly along b. Hg moves furthest.", "The dispersion's lines are in the reciprocal axes of the conventional cell, and run from Γ up to the wave that doubles the primitive cell. A point with * is interpolated, which is least sure for the lowest branches, and can make a real mode imaginary, or an imaginary one real. At ζ = 0 the longitudinal modes have their shift for that direction."]}, "run_times": {"this_property": ["r²SCAN single point (8 atoms, 384 k-points): 38 s on 4 vCPUs (AMD EPYC).", "r²SCAN single point, 120 runs: from 17 s (8 atoms, 384 k-points) to 64 s (16 atoms, 192 k-points) on 16 vCPUs (AMD EPYC), summing to 73 min.", "r²SCAN DFPT permittivity and Born charges with their ground state (8 atoms, 245 k-points, further k-points of its own for the field's response): 94 s on 16 vCPUs (AMD EPYC).", "phonopy, phonon spectrum and thermal properties from given force constants (8 atoms): 3 s on 4 vCPUs (AMD EPYC).", "phonopy, phonon spectrum and thermal properties from given force constants (8 atoms): 14 s on 1 vCPU (Intel Xeon).", "phonopy, phonon density of states from given force constants (8 atoms): 5 s on 1 vCPU (Intel Xeon).", "phonopy, phonon dispersion from given force constants (8 atoms): 1 s on 1 vCPU (Intel Xeon).", "Together these used 20 vCPU-hours."]}}